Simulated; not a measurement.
{"formula": "Bi2Ti4O11", "space_group": "C2/c", "property": "point defect", "of": {"defect": "Pb on Bi's site"}, "method": {"name": "DD-RSH-CAM supercell at one k-point, with the atoms held where r²SCAN left them after a search in PBEsol, and corrected for its size", "program": "VASP 6.6.1, with our DFT code for the band gap and the permittivities, and pydefect 0.10.1 for the correction", "known_error": "Four deep acceptors' levels were 0.4 to 1.2 eV deeper than measured."}, "notes": ["Charges from +1 to −1 were calculated, in a supercell of 102 atoms whose images lie 9.3 Å apart. There, at one mean-value k-point, away from Γ, VASP relaxed nine defect structures with PBEsol, and then, with r²SCAN, the best at each charge that the defect held. A relaxation stops, often at its first step in the second functional, once it is predicted to gain under 4 meV more in the first or 8 meV in the second, and that gain is counted. One that runs out of steps may have up to 50 meV left. The size correction (after Kumagai and Oba) uses a static permittivity of 28 to 72 by axis.", "VASP then ran DD-RSH-CAM on four of the defect's structures and on the perfect cell, with the atoms held. Those are the states that were stable in r²SCAN or might become so, and the hybrid hasn't tested any other charge. The valence-band top is the perfect cell's highest level, moved by r²SCAN's step from its k-point to the true top, and the gap of 4.5 eV is DD-RSH-CAM's by our DFT code. These values leave out spin–orbit coupling, which hardly changes the ground state's gap. DD-RSH-CAM's share of exact exchange falls from 100% at short range to 17% at long range, which is the inverse of the crystal's electronic permittivity, and is half way between at 0.3 Å. Where a band edge is made of d levels whose shell isn't full, DD-RSH-CAM's gap can be far too wide: by 1 to 3 eV in the monoxides from MnO to NiO (Liu et al., 2020, J. Phys.: Condens. Matter 32, 015502). In our tests it is 0.7 eV too wide in TiO₂, whose shell is empty, and in LiCoO₂, whose cobalt has no moment, it is 6.5 eV where HSE06 gives 4.2.", "Spin–orbit coupling is left out, and could move a level in the 6p shell of Pb by half an eV or more, though hardly one in its 6s shell.", "Only the nearest neighbours are listed, so longer bonds may be left out."], "caution": "Some of these results are doubtful; see the notes after them.", "values": {"host_band_gap_eV": 4.46, "stable_charges": [1, -1], "transition_levels": [{"charges": "+1/-1", "above_valence_band_eV": 1.23, "below_conduction_band_eV": 3.22}]}, "structure": {"cell": {"a": 14.673, "b": 3.805, "c": 15, "beta": 93.01}, "sites": [["Bi", "8f", 0.1788, 0.1717, 0.3197], ["Ti", "8f", 0.0522, 0.2508, 0.6403], ["Ti", "8f", 0.1464, 0.26, 0.0171], ["O", "4e", 0, 0.7718, 0.25], ["O", "8f", 0.054, 0.2496, 0.9254], ["O", "8f", 0.0786, 0.2519, 0.1285], ["O", "8f", 0.1376, 0.2469, 0.5345], ["O", "8f", 0.1839, 0.259, 0.7228], ["O", "8f", 0.2308, 0.2335, 0.9171]], "relaxed_in": "r²SCAN", "starting_structure": "a measured one from the Crystallography Open Database"}, "ground_state": {"method": "r²SCAN", "program": "our DFT code", "energy_above_hull_meV_per_atom": 0, "magnetic_order": "none"}, "notes_on_the_results": {"notes": ["As the Fermi level rises through the gap, the defect's charge goes from +1 to −1. (+1/−1) lies 1.23 eV above the valence-band top and 3.22 eV below the conduction-band bottom. It takes more than one electron at once (negative U), and there the charge 0 lies 0.17 eV higher.", "Counting from the valence-band top, the study from r²SCAN's energies, in HSE06's gap of 3.6 eV, has (+1/−1) at 0.88 eV. That puts (+1/−1) 2.72 eV below HSE06's conduction-band bottom.", "At a charge of −1, it has 5 O at 2.41 to 2.80 Å, where Bi had 5 O at 2.16 to 2.78 Å. At a charge of +1, it has 5 O at 2.13 to 2.30 Å, where Bi had 4 O at 2.16 to 2.61 Å, and lies 0.4 Å off the site.", "At a charge of +1, DD-RSH-CAM leaves a force of 0.8 eV/Å, net of any in the perfect cell, on an atom, so that state might gain up to some tenths of an eV by relaxing.", "The remaining notes are on the crystal's structure and ground state.", "Without spin–orbit coupling, a wide gap in r²SCAN of an oxide of Bi is typically within about 10% of the measured edge of absorption."]}, "run_times": {"this_property": ["Our DFT code, r²SCAN DFPT permittivity and Born charges with their ground state (34 atoms, 48 k-points, further k-points of its own for the field's response): 85 s on 16 vCPUs (AMD EPYC).", "Our DFT code, RPA@r²SCAN dielectric matrix at one q-point with its ground state (34 atoms, 3 k-points, 1,744 empty bands, 150 eV screening cutoff): 81 s on 16 vCPUs (AMD EPYC).", "Our DFT code, DD-RSH-CAM single point (34 atoms, 24 k-points): 4.2 min on 16 vCPUs (AMD EPYC).", "Our DFT code, DD-RSH-CAM's screened stand-in single point with band energies (34 atoms, 24 k-points, bands at 3 k-points): 6.6 min on 16 vCPUs (AMD EPYC).", "Our DFT code, r²SCAN single point (34 atoms, 24 k-points): 19 s on 4 vCPUs (AMD EPYC).", "Our DFT code, HSE06 single point with band energies (34 atoms, 24 k-points, bands at 3 k-points): 5.1 min on 16 vCPUs (AMD EPYC).", "Our DFT code, r²SCAN single point with band energies (34 atoms, 54 k-points, bands at 4 k-points): 12 s on 16 vCPUs (AMD EPYC).", "Our DFT code, r²SCAN DFPT Γ-point phonons, permittivity and Born charges with their ground state (34 atoms, 48 k-points, further k-points of its own for the field's response): 2.9 min on 16 vCPUs (AMD EPYC).", "Our DFT code, r²SCAN DFPT Γ-point phonons with their ground state (34 atoms, 150 k-points): 6.1 min on 16 vCPUs (AMD EPYC).", "pydefect, finite-size charge corrections, 18 runs: 2 to 7 s each on 4 vCPUs, summing to 57 s.", "Its runs, timed or not, include those on the perfect crystal, and the semilocal search for the defect's structures."]}}